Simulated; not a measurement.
{"formula": "Sr2SnS5", "space_group": "P2_12_12", "property": "elastic stiffness", "method": {"name": "r²SCAN, from the stresses under strains of about 1% with the atoms relaxed, at 0 K", "program": "dft", "known_error": "In our tests of r²SCAN on semiconductors and insulators without moments, the bulk modulus was typically 6% from the measured one (167 crystals), and the shear modulus 4%, mostly too high (57)."}, "notes": ["The constants are the independent ones, in Voigt's notation, with x along a and y in the plane of a and b.", "The first three moduli are a polycrystal's, as Hill's means of Reuss's and Voigt's bounds, and they give the sound speeds and the Debye temperature. The hydrostatic bulk modulus is a single crystal's, in the limit of zero pressure. The minimum conductivity is Cahill's estimate of what vibrations alone would carry in the same solid fully disordered, at high temperature, and isn't the crystal's.", "An elastically stable crystal can still have unstable vibrations.", "The values leave out spin–orbit coupling.", "The remaining notes are on the crystal's structure and ground state.", "The gap in r²SCAN is typically 20 to 30% too narrow, by our tests."], "structure": {"cell": {"a": 11.767, "b": 15.806, "c": 4.102}, "sites": [["Sr", "4c", 0.1228, 0.1785, 0.4896], ["Sr", "4c", 0.2479, 0.9291, 0.4761], ["Sn", "4c", 0.0631, 0.631, 0.9465], ["S", "2a", 0, 0, 0.2641], ["S", "2b", 0, 0.5, 0.6031], ["S", "4c", 0.0511, 0.8965, 0.9868], ["S", "4c", 0.1135, 0.7269, 0.494], ["S", "4c", 0.1346, 0.3219, 0.0161], ["S", "4c", 0.2498, 0.0689, 0.9694]], "relaxed_in": "r²SCAN", "starting_structure": "a calculated one from the Materials Project"}, "values": {"bulk_modulus_GPa": 47.2, "shear_modulus_GPa": 27.7, "young_modulus_GPa": 69.4, "poisson_ratio": 0.25, "elastically_stable": true, "elastic_constants_GPa": {"C11": 93.4, "C12": 29.5, "C13": 34.8, "C22": 69.8, "C23": 30.4, "C33": 75.8, "C44": 36.7, "C55": 31.2, "C66": 25.1}, "density_g_per_cm3": 3.95, "hydrostatic_bulk_modulus_GPa": 46.8, "bulk_modulus_bounds_GPa": [46.8, 47.6], "shear_modulus_bounds_GPa": [27.1, 28.2], "universal_anisotropy_index": 0.22, "bulk_over_shear_modulus": 1.71, "young_moduli_along_x_y_z_GPa": [73.2, 54.5, 56.6], "linear_compressibilities_along_x_y_z_per_TPa": [5.18, 9.0, 7.21], "longitudinal_sound_speed_km_per_s": 4.61, "transverse_sound_speed_km_per_s": 2.65, "mean_sound_speed_km_per_s": 2.94, "debye_temperature_K": 304, "minimum_lattice_thermal_conductivity_W_per_m_K": 0.67}, "measured": ["Measured on Sr2SnS5 (orthorhombic): density 4 g/cm³ (X-ray density).", "Measured on Sr2SnS5 (orthorhombic): density 3.88 g/cm³ (directly measured, not X-ray)."], "ground_state": {"method": "r²SCAN", "program": "dft", "energy_above_hull_meV_per_atom": 10, "magnetic_order": "none"}, "notes_on_the_results": {"notes": ["The remaining notes are on the crystal's structure and ground state.", "The crystal lies 10 meV per atom above another structure of this formula, one built by analogy with a form of Sr₂SnSe₅, in space group P2_12_12 too but with its atoms arranged differently."]}, "run_times": {"this_property": ["r²SCAN relaxation in a fixed cell for the elastic constants, 7 runs (32 atoms, 24 k-points): from 58 s (4 steps) to 1.8 min (6 steps) on 16 vCPUs (Intel Xeon), summing to 8.6 min."]}}